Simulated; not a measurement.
{"formula": "Pd8GeTe2", "space_group": "C2/m", "property": "relaxed structure and formation energy", "method": {"name": "r²SCAN", "program": "dft", "known_error": "On alloys and other crystals with few anions or none in our tests, it missed measured formation enthalpies by 0.05 eV per atom and volumes by 1.5% on average. Its competing phases and elements may have used any of our builds. Put on one zero, their energies agreed within 0.13 meV per atom in nine of ten, but about one magnetic run in fifty ended in another state."}, "notes": ["A learned potential took the relaxation's first steps, and DFT finished it. No distortion of lower symmetry was looked for, except any that an order of spins or orbitals brings, so the crystal may be unstable against one.", "The values with spin–orbit coupling rest on a further run, with no atom moved. All the others leave it out.", "The hull is built from a list of measured and predicted phases of these elements, in the same method. Most of those were relaxed by a learned potential and then loosely by DFT, which in a few left the potential's cell as it was.", "In our tests the cohesive energies of 22 transition metals missed by 0.4 eV per atom on average, and a compound carries its elements' errors in proportion.", "The states at the Fermi level are averaged over about 0.1 eV.", "A label such as Pd1 counts that element's sites, in the structure's order."], "values": {"formation_energy_eV_per_atom": -0.328, "energy_above_hull_meV_per_atom": 26, "cohesive_energy_eV_per_atom": 4.08, "band_gap_eV": 0.0, "states_at_fermi_level_per_eV_per_atom": 0.37, "unenhanced_sommerfeld_coefficient_mJ_per_K2_per_mol_of_atoms": 0.87, "density_g_per_cm3": 10.65, "volume_Å3_per_atom": 16.72, "magnetic_order": "none", "formation_energy_with_spin_orbit_eV_per_atom": -0.318, "band_gap_with_spin_orbit_eV": 0.0, "states_at_fermi_level_with_spin_orbit_per_eV_per_atom": 0.37, "dimensions_of_bonding": 3, "is_polar": false, "nearest_neighbours_Å": {"Pd–Ge": 2.54, "Pd–Te": 2.64}, "neighbours": {"Pd1": "1 Ge at 2.56 Å, 2 Te at 2.66 Å and 7 Pd at 2.77 to 3.13 Å", "Pd2": "1 Ge at 2.59 Å, 3 Te (1 at 2.65 and 2 at 2.81 Å) and 8 Pd at 2.79 to 3.13 Å", "Pd3": "3 Te (1 at 2.66 and 2 at 2.85 Å) and 8 Pd at 2.90 to 3.08 Å", "Pd4": "2 Ge at 2.54 Å, 1 Te at 2.64 Å and 7 Pd at 2.77 to 2.92 Å [1 more Te at 3.37 Å]", "Ge": "8 Pd (4 at 2.54, 2 at 2.56 and 2 at 2.59 Å)", "Te": "9 Pd at 2.64 to 2.85 Å"}, "lowest_mixture_of_other_formulas": [{"formula": "Pd3Ge", "space_group": "Pnma", "share_of_atoms": 0.364, "formation_energy_eV_per_atom": -0.439, "structure_is_by_analogy": true}, {"formula": "Pd3Te2", "space_group": "R32", "share_of_atoms": 0.325, "formation_energy_eV_per_atom": -0.398, "structure_is_from": "OQMD"}, {"formula": "Pd5Te", "space_group": "C2/m", "share_of_atoms": 0.312, "formation_energy_eV_per_atom": -0.208, "structure_is_by_analogy": true}], "energy_above_that_mixture_meV_per_atom": 26}, "structure": {"cell": {"a": 14.35, "b": 4.254, "c": 6.597, "beta": 114.03}, "sites": [["Pd", "4i", 0.0825, 0, 0.4244], ["Pd", "4i", 0.1683, 0, 0.9436], ["Pd", "4i", 0.3131, 0, 0.7206], ["Pd", "4i", 0.4697, 0, 0.1744], ["Ge", "2a", 0, 0, 0], ["Te", "4i", 0.3275, 0, 0.3318]], "relaxed_in": "r²SCAN", "before_relaxation": {"source": "a calculated one from the Alexandria database", "space_group": "C2/m", "cell": {"a": 14.369, "b": 4.319, "c": 6.644, "beta": 114.44}, "sites": [["Pd", "4i", 0.0835, 0, 0.4269], ["Pd", "4i", 0.1678, 0, 0.9421], ["Pd", "4i", 0.3118, 0, 0.7208], ["Pd", "4i", 0.4705, 0, 0.1766], ["Ge", "2a", 0, 0, 0], ["Te", "4i", 0.3277, 0, 0.3328]]}}, "notes_on_the_results": {"notes": ["Through its 2 Te, Pd1 shares edges with 2 Pd, and corners with 12 Pd (Pd–Te–Pd 68 to 149°). Through their 3 Te, Pd2 and Pd3 each share edges with 4 Pd, and corners with 16 Pd (Pd–Te–Pd 61 to 149°). Through its 1 Te, Pd4 shares corners with 8 Pd (Pd–Te–Pd 61 to 139°). That count leaves out Ge.", "The formation energy is relative to fcc Pd (ferromagnetic in r²SCAN, unlike the real metal; the moments lower that metal by about 10 meV per Pd atom), diamond Ge and trigonal Te.", "Another structure of this formula, one from the Materials Project in space group R3c, lies 19 meV per atom below the crystal. That structure has a formation energy of −0.347 eV per atom and 16.4 Å³ per atom, and is listed with 44 atoms in its primitive cell. On its own mesh of k-points, that structure's gap is zero in r²SCAN.", "No lower state came from starting with parallel spins."]}, "run_times": {"relaxation_and_ground_state": ["The learned potential PET-MAD, first guess at the structure, which DFT may not use (11 atoms): 12 s on 4 vCPUs (AMD EPYC).", "r²SCAN single point, 2 runs (11 atoms): 14 s (192 k-points, light settings) and 15 s (48 k-points, spin-polarised) on 4 vCPUs (AMD EPYC).", "r²SCAN single point, 3 runs (11 atoms): from 10 s (192 k-points, spin-polarised, light settings) to 13 s (480 k-points) on 16 vCPUs (AMD EPYC), summing to 35 s.", "r²SCAN relaxation (11 atoms, 225 k-points, 7 steps): 19 s on 16 vCPUs (AMD EPYC).", "r²SCAN single point with band energies (11 atoms, 243 k-points, bands at 368 k-points): 21 s on 16 vCPUs (AMD EPYC).", "r²SCAN single point with density of states (11 atoms, 135 k-points, 1,080-point k-mesh for the density of states): 16 s on 16 vCPUs (AMD EPYC).", "r²SCAN+SOC single point with density of states (11 atoms, 135 k-points, 1,080-point k-mesh for the density of states): 59 s on 16 vCPUs (AMD EPYC).", "Together these used 43 vCPU-minutes."]}}